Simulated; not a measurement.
{"formula": "Sr6AsP2N", "space_group": "P2_1/c", "property": "spin–orbit splittings at the band edges", "method": {"name": "r²SCAN with spin–orbit coupling", "program": "dft", "known_error": "In our tests on 11 semiconductors with no atom heavier than tellurium, r²SCAN's split-off energies were typically 5% under the measured ones (in Carrier and Wei, arXiv:cond-mat/0403409), while its gaps are usually too narrow, and its spin splittings have had only one test against measurement (Sakano et al., arXiv:1205.3005)."}, "notes": ["The bands, and so the gap, were made self-consistent with spin–orbit coupling, with no atom moved.", "The crystal has an inversion, which with time reversal keeps every level twofold, so no band's spins are split.", "Coordinates of k are in the reciprocal axes of the conventional cell.", "The remaining notes are on the crystal's structure and ground state.", "The gap in r²SCAN+rVV10 is typically 20 to 30% too narrow, by our tests."], "values": {"r²SCAN_gap_without_the_coupling_eV": 1.19, "r²SCAN_gap_with_the_coupling_eV": 1.17, "valence_top_at": "zone-boundary point k = (0.5, 0.5, −0.5)", "conduction_bottom_at": "Γ", "valence_spin_splitting_meV": 0, "valence_spin_splitting_coefficient_α_eV_Å": 0, "conduction_spin_splitting_meV": 0, "conduction_spin_splitting_coefficient_α_eV_Å": 0}, "structure": {"cell": {"a": 7.272, "b": 7.76, "c": 12.716, "beta": 124.73}, "sites": [["Sr", "4e", 0.138, 0.0638, 0.269], ["Sr", "4e", 0.2705, 0.6736, 0.0619], ["Sr", "4e", 0.4021, 0.2073, 0.0714], ["As", "2a", 0, 0, 0], ["P", "4e", 0.2716, 0.0737, 0.7481], ["N", "2d", 0.5, 0, 0.5]], "relaxed_in": "r²SCAN+rVV10", "starting_structure": "a calculated one from the Alexandria database"}, "ground_state": {"method": "r²SCAN+rVV10", "program": "dft", "energy_above_hull_meV_per_atom": 73, "magnetic_order": "none"}, "notes_on_the_results": {"notes": ["Without the coupling, neither edge is a threefold level that lies clear of the other bands, so no split-off energy is given."]}, "run_times": {"this_property": ["r²SCAN single point (20 atoms, 24 k-points): 18 s on 4 vCPUs (AMD EPYC).", "r²SCAN single point (20 atoms, 72 k-points): 9 s on 16 vCPUs (AMD EPYC).", "r²SCAN single point with band energies, 2 runs (20 atoms, 24 k-points): 5 s (bands at 10 k-points) and 13 s (bands at 54 k-points) on 16 vCPUs (AMD EPYC).", "r²SCAN+SOC single point with band energies (20 atoms, 24 k-points, with a search for the band edges over many further k-points): 30 s on 16 vCPUs (AMD EPYC).", "Together these used 16 vCPU-minutes."]}}